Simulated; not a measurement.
{"formula": "V2O3F3", "space_group": "P1", "property": "band gap", "method": {"name": "HSE06, without phonons or spin–orbit coupling", "program": "dft", "known_error": "In our tests on seven magnetic oxides of Ti or V, HSE06's gap was 0.9 to 2.2 eV wider than the measured one."}, "notes": ["Whether the gap is direct is judged in the zone of the magnetic cell, which is twice as large as the crystal's primitive cell and folds its bands.", "Excitations within a partly filled d shell can absorb light far below this gap.", "The remaining notes are on the crystal's structure and ground state.", "r²SCAN+U can choose the wrong magnetic order, or give one to a crystal that really has none.", "A U can give moments to a compound with one d electron that really has none, as it does the metal SrVO₃, and VO₂, whose ions really pair."], "caution": "The crystal's structure or ground state is in some doubt; see the notes after the results.", "values": {"band_gap_eV": 2.95, "gap_type": "direct", "least_direct_gap_eV": 2.95, "sizes_of_the_largest_moments_within_atomic_spheres_μB": {"V": 0.71, "O": 0.11}}, "structure": {"cell": {"a": 5.112, "b": 5.297, "c": 8.991, "alpha": 71.49, "beta": 73.31, "gamma": 60.46}, "sites": [["V", "1a", 0, 0, 0], ["V", "1a", 0.233, 0.2343, 0.2661], ["V", "1a", 0.4582, 0.5222, 0.5121], ["V", "1a", 0.7149, 0.7778, 0.756], ["O", "1a", 0.1449, 0.205, 0.1158], ["O", "1a", 0.2767, 0.9183, 0.3959], ["O", "1a", 0.3091, 0.951, 0.8633], ["O", "1a", 0.3295, 0.3732, 0.4387], ["O", "1a", 0.6553, 0.6941, 0.6157], ["O", "1a", 0.8235, 0.8734, 0.9427], ["F", "1a", 0.16, 0.6023, 0.7008], ["F", "1a", 0.1886, 0.6685, 0.153], ["F", "1a", 0.6468, 0.1263, 0.1927], ["F", "1a", 0.7133, 0.1552, 0.6471], ["F", "1a", 0.7649, 0.409, 0.913], ["F", "1a", 0.8264, 0.4705, 0.3543]], "relaxed_in": "r²SCAN+U (U = 1 eV on V)", "starting_structure": "a calculated one from the Materials Project"}, "ground_state": {"method": "r²SCAN+U", "program": "dft", "energy_above_hull_meV_per_atom": 17, "band_gap_eV": 1.55, "magnetic_order": "antiferromagnetic"}, "notes_on_the_results": {"notes": ["The remaining notes are on the crystal's structure and ground state.", "The crystal's relaxation moved far from the starting structure.", "Another structure of this formula, one from the Materials Project in space group P1 too but with its atoms arranged differently, lies 5 meV per atom below the crystal."]}, "run_times": {"this_property": ["HSE06 single point with band energies (32 atoms, 16 k-points, bands at 6 k-points, spin-polarised): 78 s on 16 vCPUs (AMD EPYC)."]}}